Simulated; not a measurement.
{"reaction": "Li(nacnac) → Li + nacnac", "what": "Loss of nacnac from (N,N'-dimethyl-2,4-pentanediiminato)lithium as a radical, in the gas", "ligands": {"nacnac": "N,N'-dimethyl-2,4-pentanediiminato"}, "about": "Each species is calculated as one uncharged molecule in vacuum, in its lowest form found, whatever its form in a real solid, liquid or vapour. Molecules are chosen to fill series, and some have never been made.", "series": ["Loss of nacnac from M(nacnac) as a radical, in the gas", "Loss of X from LiX as a radical, in the gas"], "method": {"program": "The DFT code, in Gaussian basis sets, with all electrons and scalar relativity (X2C).", "structures": "Shapes, conformers and spins were searched with the learned potential OrbMol-v2. The lowest few of each spin were then relaxed in PBE0-D3(BJ), which also gave the harmonic vibrations. That used x2c-TZVPPall on C and H, and the energies' basis on other atoms.", "energies": "Single points on those structures, each with a search for lower electronic states, in x2c-TZVPPall (quadruple zeta from K on) with added diffuse functions, and with no counterpoise correction. Open shells are unrestricted, and so is a singlet where that lowers it. Each species has the spin that is lowest in ωB97M-V, which is the main method. ωB97M(2) is a double hybrid.", "CCSD(T)": "On restricted Hartree–Fock orbitals, in x2c-TZVPPall, plus MP2's change on going to x2c-QZVPPall with added diffuse functions. Hf to Hg instead have cc-pwCVTZ-PP and cc-pwCVQZ-PP, with core potentials. The valence is correlated, with any shells just under it, and the rest is frozen. It isn't extrapolated to a complete basis.", "thermal_terms": "An ideal gas at 1 bar, of rigid rotors with PBE0-D3(BJ)'s unscaled harmonic vibrations. The entropy of modes under about 100 cm⁻¹ is damped by Grimme's formula. Only one conformer counts, so entropies and free energies of floppy molecules are rough. All the methods share these terms, and the spin–orbit shift.", "charges_and_bond_orders": "Intrinsic charges and spin populations come from the DFT code's own form of intrinsic atomic orbitals, and bond orders are Wiberg–Mayer indices in similar orbitals.", "spin_orbit_coupling": "Only degenerate radicals' first-order lowering is counted, from their PBE0 orbitals, or for a free atom from the DFT code's built-in PBE atom."}, "check_against_measurements": "This reaction counts as unchecked, as the check had too few cases like it. On 36 measured main-group bond enthalpies (nearly all to H, halogens or alkyls, and none of them to Ga or In), ωB97M-V is off by a mean of 10 kJ/mol (3.1%), and passes the marks that were set beforehand.", "check_of_the_search": "Of 139 random reactions that were searched again, with 2.5 times the effort and other random starts, 0 of 263 species and 2 of 32 saddles came out over 4 kJ/mol lower. The largest fall in a barrier was 41 kJ/mol (13%). The reaction enthalpies moved by a mean of 0.1 kJ/mol (0.04%). That leaves out 1 whose repeat hadn't ended.", "products_less_reactants": {"enthalpy_at_298_K_kJ_per_mol": {"ωB97M-V": 397.8, "PBE0-D3(BJ)": 381.2, "r²SCAN-D4": 377.6, "ωB97M(2)": 394.4, "CCSD(T)": 395.3}, "agreement": "The 5 values agree on its sign. They span 20 kJ/mol, or 5% of ωB97M-V's.", "its_parts_kJ_per_mol": {"ωB97M-V electronic energy": 405.7, "spin–orbit shift": 0.0, "PBE0-D3(BJ) zero-point energy": -13.4, "heating to 298 K": 5.5}, "PBE0-D3(BJ)_entropy_at_298_K_J_per_mol_K": 150, "ωB97M-V_Gibbs_energy_at_1_bar_kJ_per_mol": {"298 K": 353, "500 K": 323, "700 K": 294}, "D3(BJ)_dispersion's_part_of_PBE0's_value_kJ_per_mol": 5.6}, "the_broken_bond_in_PBE0-D3(BJ)": {"ligand": "nacnac", "binds": "by 2 of its 2 possible donor atoms", "distances_Å": {"Li–N": [1.846, 1.847]}, "sum_of_those_bonds'_orders": 0.31, "ligand's_intrinsic_charge_e": -0.85, "ligand's_Bader_charge_e": -0.89, "electronic_energy_to_part_the_unrelaxed_fragments_kJ_per_mol": 427, "their_relaxation_afterwards_kJ_per_mol": {"the rest": 0, "the ligand": -40}}, "ceilings_on_the_rate": {"method": "A rough ceiling, as no path was searched: the equilibrium constant, times the rate at which the two products would rejoin if every collision of hard spheres 5 Å across did so, and at most kT/h. A barrier to rejoining, a change of spin or the need to line up makes the real rate lower, perhaps by powers of ten. It's the forward rate alone, in the high-pressure limit, so a small molecule at a reactor's pressure can be far slower, and a surface far faster. The rates aren't checked against measurements, and an error of 10 kJ/mol changes one 8-fold at 300 °C. The methods share their entropies, whose error can be tenfold too, and isn't in the spread.", "200 °C": {"log10_of_the_rate_per_s": {"ωB97M-V": -26.0, "PBE0-D3(BJ)": -24.1, "r²SCAN-D4": -23.7, "ωB97M(2)": -25.6, "CCSD(T)": -25.7}, "spread_across_methods_in_powers_of_ten": 2.2, "in_ωB97M-V": {"set_by": "the products' parting", "ΔH_kJ_per_mol": 399, "log10_of_the_prefactor_of_exp(−ΔH/RT)_per_s": 18.1}}, "300 °C": {"log10_of_the_rate_per_s": {"ωB97M-V": -18.4, "PBE0-D3(BJ)": -16.9, "r²SCAN-D4": -16.5, "ωB97M(2)": -18.1, "CCSD(T)": -18.1}, "spread_across_methods_in_powers_of_ten": 1.8, "in_ωB97M-V": {"set_by": "the products' parting", "ΔH_kJ_per_mol": 399, "log10_of_the_prefactor_of_exp(−ΔH/RT)_per_s": 18.0}}, "400 °C": {"log10_of_the_rate_per_s": {"ωB97M-V": -13.0, "PBE0-D3(BJ)": -11.7, "r²SCAN-D4": -11.5, "ωB97M(2)": -12.8, "CCSD(T)": -12.8}, "spread_across_methods_in_powers_of_ten": 1.6, "in_ωB97M-V": {"set_by": "the products' parting", "ΔH_kJ_per_mol": 399, "log10_of_the_prefactor_of_exp(−ΔH/RT)_per_s": 18.0}}}, "species": [{"species": "Li(nacnac)", "name": "(N,N'-dimethyl-2,4-pentanediiminato)lithium", "formula": "C7H13LiN2", "spin": "singlet", "starts_relaxed": {"by the learned potential": 24, "by DFT, until clearly higher": 1}, "in_PBE0-D3(BJ)": {"bonds_to_the_centre": [{"ligand": "nacnac", "count": 1, "binds": "by 2 of its 2 possible donor atoms", "distances_Å": {"Li–N": [1.846, 1.847]}, "sum_of_those_bonds'_orders": 0.31, "ligand's_intrinsic_charge_e": -0.85}], "angles_degrees": {"N–Li–N": [110]}, "centre's_charge_e": {"intrinsic": 0.85, "Bader": 0.89}, "dipole_moment_D": 2.3, "highest_filled_level_eV": -4.76, "orbital_gap_eV": 4.32, "zero_point_energy_kJ_per_mol": 509.9, "entropy_at_298_K_J_per_mol_K": 424, "strongest_harmonic_infrared_bands_[cm⁻¹,km/mol]": [[1426, 344], [1542, 602], [1573, 338], [1611, 258], [2985, 232]], "atoms_Å": "Li 0.000 0.000 0.000; C -1.432 -3.730 1.017; C -1.113 -2.260 0.932; N -0.295 -1.822 -0.007; C 0.269 -2.786 -0.922; C -1.740 -1.444 1.894; C -1.670 -0.053 2.104; C -2.492 0.475 3.251; N -0.951 0.782 1.377; C -0.983 2.184 1.719; H -2.118 -3.940 1.834; H -1.884 -4.086 0.087; H -0.523 -4.318 1.170; H 0.878 -3.551 -0.423; H 0.924 -2.276 -1.633; H -0.489 -3.317 -1.513; H -2.379 -1.973 2.587; H -3.029 -0.325 3.755; H -1.860 0.982 3.984; H -3.220 1.212 2.901; H -1.986 2.625 1.646; H -0.618 2.390 2.734; H -0.341 2.742 1.033"}}, {"species": "Li", "name": "lithium atom", "formula": "Li", "spin": "doublet", "⟨S²⟩_in_ωB97M-V": 0.75, "in_PBE0-D3(BJ)": {"centre's_intrinsic_spin_population": 1.0, "dipole_moment_D": 0.0, "highest_filled_level_eV": -3.81, "orbital_gap_eV": 3.04, "zero_point_energy_kJ_per_mol": 0.0, "entropy_at_298_K_J_per_mol_K": 139, "atoms_Å": "Li 0.000 0.000 0.000"}}, {"species": "nacnac", "name": "the neutral radical of the N,N'-dimethyl-2,4-pentanediiminato ligand", "formula": "C7H13N2", "smiles": "C[N]C(C)=CC(C)=NC", "spin": "doublet", "⟨S²⟩_in_ωB97M-V": 0.799}], "run_times": ["search over shapes, conformers and spins, with the learned potential OrbMol-v2, 2 runs (22 to 23 atoms): 63 to 84 s each on 4 vCPUs (AMD EPYC).", "PBE0-D3(BJ) relaxations and vibrations, in the DFT code, 2 runs (22 to 23 atoms): 94 to 120 s each on 8 vCPUs (AMD EPYC).", "single points in four functionals, with PBE0's charges and bond orders, in the DFT code, 2 runs (22 to 23 atoms): 58 to 152 s each on 8 vCPUs (AMD EPYC).", "PBE0-D3(BJ) relaxations and vibrations, in the DFT code (1 atoms): 8 s on 4 vCPUs (AMD EPYC).", "single points in four functionals, with PBE0's charges and bond orders, in the DFT code (1 atoms): 13 s on 4 vCPUs (AMD EPYC).", "CCSD(T) in a triple-zeta basis, and MP2 in a quadruple-zeta one, in the DFT code (23 atoms): 461 s on 32 vCPUs (AMD EPYC).", "CCSD(T) in a triple-zeta basis, and MP2 in a quadruple-zeta one, in the DFT code (1 atoms): 5 s on 4 vCPUs (AMD EPYC).", "CCSD(T) in a triple-zeta basis, and MP2 in a quadruple-zeta one, in the DFT code (22 atoms): 49 s on one H100.", "PBE0-D3(BJ) single points of the two unrelaxed fragments, in the DFT code (22 atoms): 9 s on 8 vCPUs (AMD EPYC)."]}